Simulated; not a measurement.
{"formula": "Ag5Zn2Al2", "space_group": "P-1", "property": "orbital make-up of the electronic states", "method": {"name": "r²SCAN, with Löwdin's projections of the states", "program": "our DFT code", "known_error": "In our tests on 61 crystals, our DFT code and VASP agreed within 0.05 eV on a centre and 1 point on a share nine times in ten, but another choice of orbitals often changes a share by 10 to 60% of itself, and typically moves a centre by 0.1 eV, or by 0.3 for an early metal's d and 0.7 for a metal's p."}, "notes": ["Our DFT code projects the states on free atoms' orbitals, made orthogonal by Löwdin's method, and our own script averages over energy, so counts and shares are approximate.", "A shell's centre is the mean energy of the middle 80% of its filled states, over all its element's atoms, and its marks are the means around their 10% and 90% points. Its count includes its share of the bonds, so a formally empty shell has one too.", "In our tests against measurement (in arXiv:1505.05245 and arXiv:2007.11150), r²SCAN put the d states of Zn and Cd 1.6 to 3.2 eV too high.", "Energies are from the Fermi level, and states are counted down to −12 eV, or −17 for Zn 3d and Al 3p. A shell may have gaps between its marks, so its centre is a mean and needn't be a level. Weight in a distant band can pull a mark far out, and the centre too.", "Densities of states are of both spins, and are converged to about 5%, except beside narrow peaks and in dips. Those at the Fermi level are averaged over about 0.1 eV, so beside a steep edge they take in its tail."], "caution": "Some of these results are doubtful; see the notes after them.", "values": {"filled_shells": {"Ag 4d": {"electrons_per_atom": 9.8, "centre_eV": -5.45, "lower_mark_eV": -6.8, "upper_mark_eV": -4.2}, "Zn 3d": {"electrons_per_atom": 10.0, "centre_eV": -7.83, "lower_mark_eV": -8.2, "upper_mark_eV": -7.0}, "Al 3p": {"electrons_per_atom": 2.8, "centre_eV": -3.67, "lower_mark_eV": -7.5, "upper_mark_eV": -0.6}}, "states_at_the_fermi_level_per_eV_per_atom": 0.24, "mean_states_per_eV_per_atom_in_ranges_from_the_fermi_level": {"−1.5 to 0 eV": 0.28, "−0.3 to 0 eV": 0.26, "0 to 0.3 eV": 0.23, "0 to 1.5 eV": 0.23}, "shares_at_the_fermi_level_percent": {"Al 3p": 35, "Ag 4d": 9, "Zn 3d": 1, "the rest": 55}, "states_at_the_fermi_level_per_eV_per_atom_of_its_element": {"Ag 4d": 0.041, "Zn 3d": 0.006, "Al 3p": 0.38}}, "structure": {"cell": {"a": 4.834, "b": 5.059, "c": 6.704, "alpha": 72.07, "beta": 70.94, "gamma": 85.61}, "sites": [["Ag", "1a", 0, 0, 0], ["Ag", "2i", 0.1859, 0.5912, 0.7723], ["Ag", "2i", 0.2534, 0.6642, 0.3137], ["Zn", "2i", 0.3011, 0.1558, 0.5696], ["Al", "2i", 0.3916, 0.214, 0.1249]], "relaxed_in": "r²SCAN", "starting_structure": "a calculated one from the Alexandria database"}, "ground_state": {"method": "r²SCAN", "program": "our DFT code", "energy_above_hull_meV_per_atom": 44, "magnetic_order": "none"}, "notes_on_the_results": {"notes": ["Within 1.5 eV of the Fermi level the density of states, per eV and atom and averaged over about 0.1 eV, is highest (0.30) at −1.00 eV. Within 1.5 eV of the Fermi level it is lowest (0.20) at +1.20 eV.", "The rest of the states lies in shells that aren't named, such as most elements' outer s, or in no orbital, as between the atoms. At the Fermi level it is so large that the named shells are a poor description. Most metals' empty p shells aren't projected on, so their neighbours' counts and shares take in part of that weight."]}, "run_times": {"this_property": ["Our DFT code, r²SCAN single point with density of states (9 atoms, 384 k-points, 2,310-point k-mesh for the density of states): 43 s on 16 vCPUs (AMD EPYC)."]}}